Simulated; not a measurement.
{"subject": "Segregation of B in place of Si to the (101) twin boundary of TiSi2 (C54)", "series": ["Guests in place of Si at the (101) twin boundary of TiSi2 (C54), in which the guest changes", "B in place of Si at the grain boundaries of TiSi2 (C54), in which the boundary changes"], "method": "Plane-wave PAW r²SCAN, at a cutoff of 360 eV, with no spin–orbit coupling, zero-point energy or entropy. The periodic cell has 168 sites and one guest for every 0.80 nm² of the boundary, 9.6 Å from its images. Its size is fixed, and its second boundary, whose atoms are held, is 14.5 Å away. The learned potential PET-MAD proposed forms at the boundary from 36 starts. r²SCAN relaxed 4 of those forms, mostly the likeliest to be lowest. The perfect crystal, in a cell of 96 sites, was searched likewise. Throughout, the perfect crystal included, the guest replaces one Si atom. It may prefer another sort of site, which isn't compared here. A guest beside a vacancy wasn't tried, and a large one may lie lower there. Relaxations ran to 0.015 eV/Å, looser than the program's default, on 6 k-points with a Gaussian smearing of 0.25 eV. Each energy is a single point on 24 k-points, at a smearing of 0.15 eV, with a search for lower electronic states, extrapolated to no smearing. In those the program solves a few k-points and interpolates to the rest, which isn't its default, and the search's trials take a coarser mesh. The other cells' meshes are about as dense. The other methods are such single points on r²SCAN's lowest structures, scaled to their own volume of TiSi2: PBEsol (330 eV, lengths × 0.996) and RPBE (330 eV, lengths × 1.0114). Neighbours are an element's atoms up to 1.25 times as far as its nearest. A segregation energy is a form's energy less that of the guest's lowest form in the perfect crystal, so a negative one means that the boundary binds it. Whether the guest would dissolve or precipitate isn't tested.", "known_errors": "In our tests on 6 cases in conducting compounds, twice the area moved the lowest segregation energy by 0.03 eV on average (3% of the mean size, and at most 0.05 eV), and the change in the work of separation by 0.02 eV on average (2% of the mean size, and at most 0.03 eV). Harder searches on other potentials found a form over 0.05 eV lower, in the bulk or at the boundary, in 1 of 20 random cases, and on the faces in 1 of 20. The wider cells were of NiAl, RuAl and TiN, the searches were in those, ZrN and TaN, and neither had a silicide or an antisite.", "lab_check": "Too few measurements could be compared to pass or fail our segregation energies in conducting compounds. Against the only one, a loosely measured free energy in NiAl, r²SCAN bound the guest too strongly, by 438% of the measured size.", "clean_boundary": {"method": "r²SCAN", "crystal": "C54", "disorientation_deg": 58.59, "energy_J_m2": 0.306, "excess_volume_A": -0.12, "work_of_separation_J_m2": 3.55, "roomiest_hole_radius_A": 1.76, "roomiest_hole_radius_in_the_bulk_A": 1.74, "repeat_in_coincidence_cells": 1, "found_by": "A search of 928 trials on interatomic potentials, ranked by the learned PET-MAD, varied the grains' slide, the boundary's number of atoms and its repeat, at the crystal's composition. r²SCAN relaxed the lowest candidates, and this is the lowest of those that ended soundly, or the simplest that ties with it."}, "in_the_perfect_crystal": [{"form": "in place of Si", "r²SCAN": {"site_without_the_guest": {"neighbours": "5 Si at a mean 2.66 Å and 5 Ti at a mean 2.67 Å", "Voronoi_volume_A3": 13.9}, "guest_to_neighbours_A": {"Si": [2.34, 2.34, 2.54, 2.75, 2.75], "Ti": [2.48, 2.48, 2.72, 2.72, 2.75]}, "guest_Voronoi_volume_A3": 12.8, "largest_move_of_the_host_A": 0.17, "guest_Bader_charge_e": -0.91}}], "at_the_boundary": [{"form": "in place of Si, on the plane", "such_places_per_nm2": 4.98, "r²SCAN": {"site_without_the_guest": {"neighbours": "5 Ti at a mean 2.61 Å and 6 Si at a mean 2.72 Å", "Voronoi_volume_A3": 13.6}, "guest_to_neighbours_A": {"Si": [2.32, 2.5, 2.64, 2.64, 2.78], "Ti": [2.41, 2.41, 2.54, 2.54, 2.76]}, "guest_Voronoi_volume_A3": 12.4, "largest_move_of_the_host_A": 0.19, "guest_Bader_charge_e": -0.98, "segregation_energy_eV": -0.76}}, {"form": "in place of Si, 2.0 Å from the plane", "such_places_per_nm2": 9.95, "r²SCAN": {"site_without_the_guest": {"neighbours": "5 Si at a mean 2.62 Å and 5 Ti at a mean 2.67 Å", "Voronoi_volume_A3": 13.7}, "guest_off_that_site_A": 0.46, "guest_to_neighbours_A": {"Si": [2.14, 2.18], "Ti": [2.47, 2.47, 2.5, 2.61]}, "guest_Voronoi_volume_A3": 12.7, "largest_move_of_the_host_A": 0.1, "guest_Bader_charge_e": -1.14, "segregation_energy_eV": -0.31}}, {"form": "in place of Si, 1.1 Å from the plane", "such_places_per_nm2": 4.98, "r²SCAN": {"site_without_the_guest": {"neighbours": "8 Si at a mean 2.82 Å and 5 Ti at a mean 2.63 Å", "Voronoi_volume_A3": 13.6}, "guest_off_that_site_A": 1.21, "guest_to_neighbours_A": {"Si": [2.02, 2.03, 2.16], "Ti": [2.37, 2.46, 2.51, 2.71]}, "guest_Voronoi_volume_A3": 12.4, "largest_move_of_the_host_A": 0.22, "guest_Bader_charge_e": -1.81, "segregation_energy_eV": -0.27}}, {"form": "in place of Si, 2.1 Å from the plane", "such_places_per_nm2": 9.95, "r²SCAN": {"site_without_the_guest": {"neighbours": "6 Si at a mean 2.71 Å and 5 Ti at a mean 2.66 Å", "Voronoi_volume_A3": 13.7}, "guest_to_neighbours_A": {"Si": [2.33, 2.41, 2.48, 2.62, 2.79], "Ti": [2.47, 2.48, 2.64, 2.74, 2.78]}, "guest_Voronoi_volume_A3": 12.6, "largest_move_of_the_host_A": 0.14, "guest_Bader_charge_e": -0.89, "segregation_energy_eV": -0.17}}], "lowest_form": {"segregation_energy_eV": {"r²SCAN": -0.76, "PBEsol": -0.72, "RPBE": -0.67}, "agreement": "The methods agree on the sign. In r²SCAN, PBEsol and RPBE the boundary binds the guest. They span 0.09 eV, or 12% of the largest."}, "cohesion": {"method": "The cell is parted at the weakest cut that was found for the clean boundary (others may be as weak) by 13 Å of vacuum, with a dipole correction, and relaxed. The change in the work of separation is the guest's energy on the faces less that in its lowest form at the boundary (Rice and Wang's measure), so a positive one strengthens it and a negative one embrittles it. This is ideal brittle parting, with no plasticity, and it matters only as far as the guest gathers there. r²SCAN relaxed 6 of the potential's forms on the faces.", "lab_check": "Too few measurements could be compared to pass or fail our changes to cohesion in conducting compounds. r²SCAN had the right sign for 0 of 2 guests that mechanical tests find to strengthen NiAl's boundaries, or for 2 of 2 with the guest left where the cut finds it. No other compound was checked.", "doubts": ["Some of these results are doubtful; see the notes after them."], "with_the_guest_in_its_lowest_form_on_or_just_under_either_face": {"form": "in place of Si, 0.5 Å beneath the outermost plane of a face that ends in Si and Ti, though open to the vacuum", "r²SCAN": {"site_without_the_guest": {"neighbours": "4 Si at a mean 2.68 Å and 3 Ti at a mean 2.62 Å"}, "guest_off_that_site_A": 1.13, "guest_to_neighbours_A": {"Si": [1.98, 2.02, 2.05], "Ti": [2.43, 2.46, 2.62, 2.96]}, "largest_move_of_the_host_A": 0.55, "guest_Bader_charge_e": -2.09, "change_in_work_function_eV": -0.03}}, "with_the_guest_left_where_that_cut_finds_it": {"form": "in place of Si, 0.5 Å beneath the outermost plane of a face that ends in Si and Ti, though open to the vacuum", "r²SCAN": {"site_without_the_guest": {"neighbours": "4 Si at a mean 2.68 Å and 3 Ti at a mean 2.62 Å"}, "guest_off_that_site_A": 0.54, "guest_to_neighbours_A": {"Si": [2.03, 2.14, 2.18], "Ti": [2.2, 2.39, 2.48]}, "largest_move_of_the_host_A": 1.13, "guest_Bader_charge_e": -1.59, "change_in_work_function_eV": -0.02, "segregation_energy_eV": -1.1}, "change_in_work_of_separation_eV_per_guest": {"r²SCAN": -0.33, "PBEsol": -0.17, "RPBE": -0.32}}, "notes_on_the_results": {"doubts": ["The host's moves on the faces count from a stored cell, which moves by up to 0.6 Å with no guest.", "In r²SCAN, on the faces, the cell without the guest is magnetic, which may be an artefact."]}}, "structure": {"about": "The lowest form at the boundary, relaxed in r²SCAN, in Å, from the guest outwards. The boundary is normal to z.", "cell": [[8.228, 4.885, 0.0], [-8.228, 4.885, 0.0], [0.0, 0.0, 28.94]], "atoms": "B 0.00 0.00 0.00; Si 0.77 -2.19 0.00; Ti -0.69 -1.32 -1.89; Ti -0.69 -1.32 1.89; Si 0.57 2.43 0.00; Ti 1.31 1.04 -1.91; Ti 1.32 1.04 1.91; Si -1.41 1.08 1.96; Si -1.41 1.08 -1.96; Ti -2.75 -0.10 0.00; Si 2.78 -0.11 0.00; Si -2.18 2.36 0.00; Si 2.11 -1.37 -2.05; Si 2.11 -1.37 2.05; Si -2.16 -2.54 0.00; Ti -0.72 3.53 -1.96; Ti -0.72 3.53 1.96; Si 0.62 -0.18 -4.06; Si 0.62 -0.18 4.06; Ti 3.41 2.33 0.00; Ti 3.42 -2.54 0.00; Si -3.50 -1.38 2.05; Si -3.50 -1.38 -2.05; Ti 1.34 -3.80 -1.94; Ti 1.34 -3.80 1.94; Si -1.44 -3.78 -2.02; Si -1.44 -3.78 2.02; Si 2.06 3.51 2.01; Si 2.06 3.51 -2.00; Si -2.04 -0.21 -4.09; Si -2.04 -0.21 4.09; Si 0.02 2.26 4.07; Si 0.02 2.26 -4.07; Si -4.08 1.06 -2.06; Si -4.08 1.06 2.06; Si 4.13 1.07 2.06; Si 4.13 1.07 -2.06; Si -0.07 -4.77 0.00; Si 0.01 -2.61 -4.06; Si 0.01 -2.61 4.06; Si 4.73 -1.38 -2.06; Si 4.73 -1.38 2.06; Ti 3.41 -0.21 -4.12; Ti 3.41 -0.21 4.12; Si 2.68 2.23 -4.11; Si 2.68 2.23 4.11; Si -5.43 -0.10 0.00; Ti -2.76 2.23 -4.11; Ti -2.76 2.23 4.11; Ti 5.44 -0.09 0.00; Si 2.68 -2.66 -4.12; Si 2.68 -2.66 4.12; Ti -2.77 -2.65 4.12; Ti -2.77 -2.65 -4.12; Ti -0.71 0.97 -6.15; Ti -0.71 0.97 6.15; Ti -4.82 -0.22 -4.11; Ti -4.82 -0.21 4.11; Ti 1.34 -1.47 -6.15; Ti 1.34 -1.47 6.15; Si -1.43 -1.47 -6.17; Si -1.43 -1.47 6.17; Si 2.06 0.97 -6.18; Si 2.06 0.97 6.18; Si -3.49 0.95 -6.19; Si -3.49 0.95 6.19; Ti 1.35 3.41 -6.15; Ti 1.35 3.41 6.16; Si -1.43 3.41 -6.18; Si -1.43 3.41 6.18; Ti -0.71 -3.91 -6.15; Ti -0.71 -3.91 6.15; Si 6.19 -0.21 4.11; Si 6.19 -0.21 -4.11; Si -4.10 -1.49 -6.19; Si -4.10 -1.49 6.19; Si 4.13 -1.49 -6.19; Si 4.13 -1.49 6.19; Si 4.74 0.95 -6.19; Si 4.74 0.95 6.19; Si 0.01 -0.29 -8.25; Si 0.01 -0.30 8.25; Si 0.62 2.15 -8.25; Si 0.63 2.15 8.25; Si -7.61 -0.18 4.07; Si -7.61 -0.18 -4.07; Si 2.68 -0.31 -8.26; Si 2.68 -0.31 8.26; Si 0.62 -2.74 -8.25; Si 0.62 -2.74 8.25; Ti -2.77 -0.32 -8.28; Ti -2.77 -0.32 8.28; Si -2.05 2.13 -8.26; Si -2.05 2.13 8.26; Si -6.16 0.97 -6.18; Si -6.16 0.97 6.19; Si -2.05 -2.76 -8.26; Si -2.05 -2.75 8.26; Ti 3.40 2.13 -8.28; Ti 3.40 2.13 8.28; Ti 3.41 -2.76 -8.28; Ti 3.41 -2.76 8.28; Si 0.01 4.59 -8.25; Si 0.01 4.59 8.25; Ti 5.46 -0.32 -8.28; Ti 5.46 -0.32 8.28; Si -5.54 -0.32 -8.26; Si -5.54 -0.31 8.26; Ti 1.34 0.86 -10.33; Ti 1.34 0.86 10.33; Si -1.44 0.87 -10.33; Si -1.43 0.87 10.33; Ti -0.71 -1.58 -10.33; Ti -0.71 -1.58 10.33; Si 2.07 -1.58 -10.33; Si 2.07 -1.58 10.33; Ti -0.71 3.31 -10.33; Ti -0.71 3.31 10.33; Si 2.07 3.31 -10.33; Si 2.07 3.31 10.33; Si -3.50 -1.61 -10.37; Si -3.50 -1.61 10.37; Ti 1.34 -4.02 -10.33; Ti 1.34 -4.02 10.33; Si -1.44 -4.02 -10.33; Si -1.43 -4.02 10.33; Si -4.10 0.84 -10.37; Si -4.10 0.84 10.37; Si 4.13 0.84 -10.37; Si 4.13 0.84 10.37; Si 4.73 -1.61 -10.37; Si 4.73 -1.61 10.37; Si 0.62 -0.41 -12.40; Si 0.62 -0.41 12.40; Si 0.02 2.03 -12.40; Si 0.02 2.03 12.40; Si -2.03 -0.42 -12.43; Si -2.03 -0.42 12.43; Si 0.02 -2.85 -12.40; Si 0.02 -2.85 12.40; Si 2.66 2.02 -12.43; Si 2.66 2.02 12.43; Ti -2.78 2.02 -12.49; Ti -2.78 2.02 12.49; Ti 3.41 -0.42 -12.49; Ti 3.41 -0.42 12.49; Si 2.66 -2.87 -12.43; Si 2.66 -2.87 12.43; Ti -2.78 -2.86 -12.49; Ti -2.78 -2.86 12.49; Si 0.62 4.47 -12.40; Si 0.62 4.47 12.40; Ti -4.82 -0.42 -12.49; Ti -4.82 -0.42 12.49; Si 6.20 -0.42 -12.43; Si 6.20 -0.42 12.43; Ti -0.69 0.75 -14.47; Si 1.96 0.75 -14.47; Si -1.33 -1.69 -14.47; Ti 1.33 -1.69 -14.47; Si -3.40 0.55 -14.47; Ti 1.33 3.19 -14.47; Si -1.33 3.20 -14.47; Ti -0.69 -4.13 -14.47; Si 4.03 -1.90 -14.47; Si -4.20 -1.90 -14.47; Si 4.83 0.55 -14.47; Si -6.26 0.75 -14.47"}, "run_times": ["relaxations with the learned potential PET-MAD, which propose the guest's sites, 3 runs (96 to 168 atoms): 66 to 437 s each on 16 vCPUs (AMD EPYC, Intel Xeon).", "r²SCAN relaxation, 9 runs (96 to 168 atoms): 70 to 1,375 s each on 8 vCPUs (AMD EPYC, Intel Xeon).", "r²SCAN single point, with a search for lower electronic states, in the DFT code, 2 runs (96 atoms): 284 to 372 s each on 8 vCPUs (AMD EPYC).", "PBEsol stresses of the perfect crystal, for its lattice, in the DFT code (6 atoms): 76 s on 16 vCPUs (AMD EPYC).", "PBEsol single point, with a search for lower electronic states, in the DFT code, 2 runs (96 atoms): 139 to 220 s each on 8 vCPUs (AMD EPYC).", "RPBE stresses of the perfect crystal, for its lattice, in the DFT code (6 atoms): 59 s on 16 vCPUs (AMD EPYC).", "RPBE single point, with a search for lower electronic states, in the DFT code, 2 runs (96 atoms): 164 to 165 s each on 8 vCPUs (AMD EPYC, Intel Xeon).", "r²SCAN single point, with a search for lower electronic states, in the DFT code, 2 runs (168 atoms): 30 to 74 s each on one H200.", "r²SCAN single point, with a search for lower electronic states, in the DFT code, 4 runs (168 atoms): 349 to 1,012 s each on 16 vCPUs (AMD EPYC, Intel Xeon).", "PBEsol single point, with a search for lower electronic states, in the DFT code (168 atoms): 202 s on 16 vCPUs (AMD EPYC 9R45).", "PBEsol single point, with a search for lower electronic states, in the DFT code, 2 runs (168 atoms): 18 to 33 s each on one H200.", "RPBE single point, with a search for lower electronic states, in the DFT code, 2 runs (168 atoms): 246 to 374 s each on 16 vCPUs (AMD EPYC, Intel Xeon).", "r²SCAN relaxation, in which at least one calculation stopped for want of memory, 13 runs: 231 to 1,723 s each on 8 vCPUs (AMD EPYC, Intel Xeon).", "r²SCAN relaxation, 4 runs (168 atoms): 688 to 1,521 s each on 16 vCPUs (AMD EPYC, Intel Xeon).", "r²SCAN relaxation, 9 runs (168 atoms): 31 to 38 s each on one H100.", "r²SCAN single point, with a search for lower electronic states, in the DFT code, 3 runs (168 atoms): 65 to 111 s each on one H100.", "PBEsol single point, with a search for lower electronic states, in the DFT code, 2 runs (168 atoms): 31 to 32 s each on one H100.", "RPBE single point, with a search for lower electronic states, in the DFT code, 2 runs (168 atoms): 29 to 31 s each on one H100.", "RPBE single point, with a search for lower electronic states, in the DFT code (168 atoms): 27 s on one H200."]}